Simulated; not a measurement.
{"formula": "Sr2MgIr2", "space_group": "Immm", "property": "magnetic moments under pressure", "method": {"name": "r²SCAN, from cells of slightly less and more volume with the shape and atoms relaxed, at 0 K", "program": "dft", "known_error": "In our tests of r²SCAN on three strongly magnetic metals, the net moment's fall with pressure was within 12% of the measured one in two of them, but three times too small in YFe₂, and in 29 crystals whose d ln m/d ln V was 1 or more, another meta-GGA found no magnetic order in half, and typically differed by a factor of two in the rest."}, "notes": ["The values leave out spin–orbit coupling.", "The remaining notes are on the crystal's structure and ground state.", "The magnetic orders were compared without spin–orbit coupling, which is strong on Ir, and can change which is lowest."], "caution": "The crystal's structure or ground state is in some doubt; see the notes after the results.", "structure": {"cell": {"a": 4.482, "b": 5.587, "c": 9.57}, "sites": [["Sr", "4i", 0, 0, 0.3017], ["Mg", "2b", 0, 0.5, 0.5], ["Ir", "4g", 0, 0.2714, 0]], "relaxed_in": "r²SCAN", "starting_structure": "a calculated one from the Alexandria database"}, "values": {"log_moment_slope_with_log_volume": 3.37, "hydrostatic_bulk_modulus_GPa": 67.3}, "ground_state": {"method": "r²SCAN", "program": "dft", "energy_above_hull_meV_per_atom": 46, "magnetic_order": "ferromagnetic", "kind_of_order_is_decided_in_this_method": false}, "notes_on_the_results": {"notes": ["With 2% less and more volume (steps of 0.02 in ln V), and the shape and atoms relaxed, in the same magnetic order, the pressure changes by +1.40 and −1.29 GPa, which is a bulk modulus of 67.3 GPa. Each 1% of volume changes a by 0.35%, b by 0.14% and c by 0.51%.", "The integral of the spin density's size, which is 0.17 μB per atom, changes by −6.94% when squeezed and by +6.52% when stretched, so d ln m/d ln V is 3.37. The net moment changes by −0.041 and +0.037 μB per formula unit.", "The remaining notes are on the crystal's structure and ground state.", "The magnetic order is undecided, since the lowest states are too close to rank with confidence. DFT often gives a metal weak moments that the real one lacks, so this one's may not be real.", "Spin–orbit coupling takes the ground state's largest spin moment from 0.33 to 0.22 μB."]}, "run_times": {"this_property": ["r²SCAN relaxation in a fixed cell, 8 runs (5 atoms, 784 k-points, spin-polarised): from 12 s (1 step) to 19 s (4 steps) on 16 vCPUs (AMD EPYC), summing to 1.9 min."]}}